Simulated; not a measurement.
{"what": "the O 1s XPS line, atom by atom", "series": ["the O 1s line in this stack, by the atom's bonds and depth, with typical atoms of the commonest and the most unlike bondings", "the core lines of amorphous Al₂O₃ between electrodes, by the electrode", "the O 1s line of O in each bonding at an interface, from that of the amorphous Al₂O₃ there, by the stack"], "stack": "amorphous Al₂O₃ between Ru(0001) electrodes", "model": "The clean cell has 215 atoms and an area of 95 Å², with sides of 9.8 and 9.8 Å. It repeats the electrode and the oxide with no vacuum, so it's a shorted capacitor with two interfaces, whose outer planes of metal are 18.9 Å apart. The electrode is 5 atomic planes of hcp Ru(0001). It has r²SCAN's lattice. The oxide has its exact formula, with no further oxygen for the electrode. So thin a glass lies partly in layers along the electrodes. The learned potential PET-MAD melted the oxide and cooled it over 19 ps to its bulk's density, with springs that kept the electrode whole and the layers from mixing. r²SCAN took the lowest of 3 such stacks, tried 14 local disturbances on it (none of the last round lowered it by over 0.06 eV), and relaxed its atoms and period. It is one model, and a real interface has many structures. A barrier comes from a straight line through the oxide's inner potentials, extended towards the metal, though in a glass they can bend. ", "method": "XPS binding energies by ΔSCF in VASP 6.6.1, with plane waves to 420 eV and PAW potentials, in the meta-GGA r²SCAN, the meta-GGA LAK and the GGA PBEsol, each self-consistent. A binding energy is the total energy with one core electron taken from one atom, less the ground state's, with the atoms held. The valence electrons relax about the hole. The hole is spherical and has no spin, and the other core electrons are frozen, so there are no multiplets, spin–orbit splittings, satellites or widths. The structures were relaxed beforehand in our DFT code's r²SCAN. The runs have the one k-point (¼, ¼, 0), 0.2 eV of Gaussian smearing and no spin. The electron goes to the Fermi level, so the cell stays neutral. The hole's periodic images are removed by this study's own model of a Gaussian charge between grounded plates, with the oxide's calculated optical permittivity. The metal's electrons screen the hole, partly on its own atom, whose gain is counted in the bands within about 1 eV of the Fermi level. Holes are made only in the metal and within about 5.5 Å of it, since in so small a cell a further one and its images can pull the oxide's conduction band down to the Fermi level. The PAW files are Al_GW, O and Ru_sv. Where mixing didn't settle, a run went on by direct minimisation, and any error from FEXCP is that first try's.", "known_errors": "Against measurements, this study's HSE06 values (r²SCAN's at metals) were off on average by 0.32 eV (28.4%) in 55 shifts of atoms at interfaces or defects (with the right sign in 50 of the 51 of 0.3 eV or more), 0.33 eV (12.1%) in 16 shifts between layers (with the right sign in 16 of the 16 of 0.3 eV or more) and 0.42 eV (42% of a typical shift of 1 eV) in 38 lines counted from another element's or from a metal's Fermi level. Our marks are 25% with nine right signs in ten for each of the first two groups, and 0.5 eV for the third. By those, the first misses. Without GeO₂'s values, whose miss led us to change Ge's PAW file, the first group was 0.29 eV (26.6%) off, and the first misses. 49 more measured values have no calculated one. A measured peak's assignment to a bonding is itself often inferred, and some were measured on another shell, as Ga's and Ge's 3d. Of the shifts in the first two groups, O's 12 were 0.50 eV (32.1%) off. As a test of the frozen core, HSE06's shifts between gas molecules were set against all-electron ΔSCF in PySCF: O 1s was, on average over 15 shifts, 0.02 eV (1%) off. The oxide's binding energies include this model's interface dipole, and are probably too high: against 18 measurements, such stacks' barriers for electrons in our DFT code's HSE06 were 0.8 eV off on average (25%) with oxidised interfaces and 1.3 eV (42%) with stoichiometric ones, mostly too low. In r²SCAN, in two stacks on Ru, a 4 × 4 mesh of k-points lowered the metal's line by 0.12 to 0.13 eV, which can be most of a metal atom's shift, and six of the oxide's by up to 0.06 eV (6% of a shift of 1 eV). In four stacks, twice the area moved eight of the oxide's lines by −0.07 to +0.12 eV. It raised most those whose hole draws part of an electron into the oxide, as happens where the barrier is low. ", "conventions": "A shift is positive where the binding energy is higher, and counts from a layer's mean line in the clean stack: O 1s from that of the amorphous Al₂O₃. A mean line is that of the layer's regular inner atoms, with their mean initial state and the mean screening of up to three of them. In the oxide they are those 3 to 5.5 Å from the metal, which screens them more than it would a thick film, and so unevenly that this zero is uncertain by a few tenths of an eV. A shift's initial-state part is that of the core's Kohn–Sham level in the ground state, and its final-state part is the rest, which comes from how the hole is screened. Each binding energy is calculated as a difference from the same line in a gas, and put on an absolute scale by the measured O 1s at 539.9 eV in H₂O (as given in Huang, J. Chem. Theory Comput., 20, 7990, 2024). A shift uses no measured value. Bader charges are our DFT code's, in r²SCAN, without the hole. Atoms keep their numbers in the clean stack. A depth counts from the plane that divides two layers, which an interface's own atoms can lie on either side of.", "mean_lines": [{"line": "O 1s", "layer": "amorphous Al₂O₃", "inner_atoms": 27, "of_which_a_hole_counts_in_the_mean": 3, "shift_eV": "the zero", "O 1s binding energy from the Fermi level, eV": {"r²SCAN": 531.38, "LAK": 531.41, "PBEsol": 531.41}, "standard_deviation_of_their_initial_state_shifts_in_PBEsol_eV": 0.38, "part of the line that is screening by the other layers, in the continuum model, eV": -0.51}], "atoms_with_a_hole": [{"atom": "O201", "place": "1.9 Å into the amorphous Al₂O₃ from the electrode's outer plane at interface 1", "bonds_angstrom": {"Al211": 1.716, "Ru75": 1.945}, "bond_angles_degrees": [116], "bader_charge": -1.34, "O 1s shift, eV": {"r²SCAN": -2.21, "LAK": -2.3, "PBEsol": -2.0}, "parts_of_PBEsol's_shift_eV": {"initial_state": -0.21, "final_state": -1.79}, "O 1s binding energy from the Fermi level, eV": {"r²SCAN": 529.17, "LAK": 529.12, "PBEsol": 529.41}, "its_gain_of_electrons_with_the_hole_in_r²SCAN": -0.03}, {"atom": "O103", "place": "2.1 Å into the amorphous Al₂O₃ from the electrode's outer plane at interface 1", "bonds_angstrom": {"Al137": 1.743, "Al209": 1.795, "Ru72": 2.106}, "bond_angles_degrees": [101, 101, 151], "bader_charge": -1.57, "O 1s shift, eV": {"r²SCAN": -0.89, "LAK": -0.94, "PBEsol": -0.8}, "parts_of_PBEsol's_shift_eV": {"initial_state": 0.22, "final_state": -1.02}, "O 1s binding energy from the Fermi level, eV": {"r²SCAN": 530.49, "LAK": 530.48, "PBEsol": 530.61}, "its_gain_of_electrons_with_the_hole_in_r²SCAN": -0.02}, {"atom": "O139", "place": "3.5 Å into the amorphous Al₂O₃ from the electrode's outer plane at interface 1", "bonds_angstrom": {"Al79": 1.742, "Al150": 1.842, "Al88": 1.849}, "bond_angles_degrees": [93, 126, 126], "bader_charge": -1.74, "O 1s shift, eV": {"r²SCAN": -0.04, "LAK": -0.03, "PBEsol": -0.05}, "parts_of_PBEsol's_shift_eV": {"initial_state": 0.0, "final_state": -0.05}, "O 1s binding energy from the Fermi level, eV": {"r²SCAN": 531.34, "LAK": 531.39, "PBEsol": 531.36}, "its_gain_of_electrons_with_the_hole_in_r²SCAN": -0.01}, {"atom": "O166", "place": "3.7 Å into the amorphous Al₂O₃ from the electrode's outer plane at interface 1", "bonds_angstrom": {"Al79": 1.763, "Al126": 1.812, "Al153": 1.891}, "bond_angles_degrees": [113, 117, 123], "bader_charge": -1.74, "O 1s shift, eV": {"r²SCAN": 0.38, "LAK": 0.39, "PBEsol": 0.34}, "parts_of_PBEsol's_shift_eV": {"initial_state": 0.36, "final_state": -0.02}, "O 1s binding energy from the Fermi level, eV": {"r²SCAN": 531.76, "LAK": 531.81, "PBEsol": 531.75}, "its_gain_of_electrons_with_the_hole_in_r²SCAN": 0.0}, {"atom": "O124", "place": "5.0 Å into the amorphous Al₂O₃ from the electrode's outer plane at interface 2", "bonds_angstrom": {"Al184": 1.779, "Al101": 1.804, "Al133": 1.912}, "bond_angles_degrees": [93, 93, 172], "bader_charge": -1.72, "O 1s shift, eV": {"r²SCAN": -0.34, "LAK": -0.34, "PBEsol": -0.33}, "parts_of_PBEsol's_shift_eV": {"initial_state": -0.4, "final_state": 0.07}, "O 1s binding energy from the Fermi level, eV": {"r²SCAN": 531.04, "LAK": 531.07, "PBEsol": 531.08}, "its_gain_of_electrons_with_the_hole_in_r²SCAN": 0.0}, {"atom": "O84", "place": "4.7 Å into the amorphous Al₂O₃ from the electrode's outer plane at interface 2", "bonds_angstrom": {"Al134": 1.909, "Al203": 1.923, "Al154": 1.951, "Al184": 1.98}, "bader_charge": -1.73, "O 1s shift, eV": {"r²SCAN": 0.4, "LAK": 0.39, "PBEsol": 0.41}, "parts_of_PBEsol's_shift_eV": {"initial_state": 0.4, "final_state": 0.01}, "O 1s binding energy from the Fermi level, eV": {"r²SCAN": 531.78, "LAK": 531.81, "PBEsol": 531.81}, "its_gain_of_electrons_with_the_hole_in_r²SCAN": 0.0}, {"atom": "O152", "place": "2.2 Å into the amorphous Al₂O₃ from the electrode's outer plane at interface 2", "bonds_angstrom": {"Al183": 1.779, "Al76": 1.823, "Al92": 1.97, "Ru3": 2.224}, "bader_charge": -1.65, "O 1s shift, eV": {"r²SCAN": -0.29, "LAK": -0.38, "PBEsol": -0.2}, "parts_of_PBEsol's_shift_eV": {"initial_state": 0.7, "final_state": -0.9}, "O 1s binding energy from the Fermi level, eV": {"r²SCAN": 531.09, "LAK": 531.03, "PBEsol": 531.21}, "its_gain_of_electrons_with_the_hole_in_r²SCAN": 0.0}, {"atom": "O205", "place": "2.2 Å into the amorphous Al₂O₃ from the electrode's outer plane at interface 2", "bonds_angstrom": {"Al92": 1.759, "Al192": 1.791, "Ru15": 2.12}, "bond_angles_degrees": [97, 129, 134], "bader_charge": -1.55, "O 1s shift, eV": {"r²SCAN": -1.26, "LAK": -1.34, "PBEsol": -1.1}, "parts_of_PBEsol's_shift_eV": {"initial_state": -0.13, "final_state": -0.97}, "O 1s binding energy from the Fermi level, eV": {"r²SCAN": 530.12, "LAK": 530.07, "PBEsol": 530.3}, "its_gain_of_electrons_with_the_hole_in_r²SCAN": -0.02}, {"atom": "O213", "place": "1.5 Å outside the electrode's outer plane at interface 2", "bonds_angstrom": {"Al169": 1.748, "Ru8": 2.067, "Ru4": 2.194, "Ru5": 2.231}, "bader_charge": -1.32, "O 1s shift, eV": {"r²SCAN": -0.89, "LAK": -1.03, "PBEsol": -0.65}, "parts_of_PBEsol's_shift_eV": {"initial_state": 1.12, "final_state": -1.77}, "O 1s binding energy from the Fermi level, eV": {"r²SCAN": 530.49, "LAK": 530.38, "PBEsol": 530.76}}], "agreement_of_the_functionals_on_those_shifts": {"margin": 0.1, "all methods": {"on_each_atom's_sign": {"agree": 8, "disagree": 0, "too_close_to_tell": 1}, "on_each_pair's_order": {"agree": 33, "disagree": 0, "too_close_to_tell": 3}}, "LAK against r²SCAN": {"on_each_atom's_sign": {"agree": 8, "disagree": 0, "too_close_to_tell": 1}, "on_each_pair's_order": {"agree": 33, "disagree": 0, "too_close_to_tell": 3}, "mean_difference": -0.0489, "mean_absolute_difference_as_percent_of_the_mean_size": 7.2, "mean_absolute_difference_in_changes_between_atoms_as_percent_of_their_mean_size": 6.5}, "PBEsol against r²SCAN": {"on_each_atom's_sign": {"agree": 8, "disagree": 0, "too_close_to_tell": 1}, "on_each_pair's_order": {"agree": 33, "disagree": 0, "too_close_to_tell": 3}, "mean_difference": 0.0844, "mean_absolute_difference_as_percent_of_the_mean_size": 12.8, "mean_absolute_difference_in_changes_between_atoms_as_percent_of_their_mean_size": 12.2}}, "PBEsol's initial-state shifts of all the O atoms, with no hole": [{"layer": "amorphous Al₂O₃", "bonded_to": "two Al", "atoms": 3, "mean_eV": -1.26, "range_eV": [-1.65, -0.79]}, {"layer": "amorphous Al₂O₃", "bonded_to": "three Al", "atoms": 67, "mean_eV": 0.05, "range_eV": [-0.67, 0.92]}, {"layer": "amorphous Al₂O₃", "bonded_to": "four Al", "atoms": 6, "mean_eV": 0.21, "range_eV": [-0.05, 0.47]}, {"layer": "amorphous Al₂O₃", "bonded_to": "three Al and one Ru", "atoms": 1, "mean_eV": 0.7}, {"layer": "amorphous Al₂O₃", "bonded_to": "two Al and one Ru", "atoms": 4, "mean_eV": -0.03, "range_eV": [-0.26, 0.22]}, {"layer": "amorphous Al₂O₃", "bonded_to": "one Al and one Ru", "atoms": 1, "mean_eV": -0.21}, {"layer": "amorphous Al₂O₃", "bonded_to": "three Ru and one Al", "atoms": 2, "mean_eV": 1.09, "range_eV": [1.07, 1.12]}], "median minutes for one hole on 32 CPUs, with each functional starting from the last one's orbitals": {"PBEsol": 8.6, "r²SCAN": 6.0, "LAK": 15.5}, "run_times": ["single points of the ground state in VASP, in PBEsol, then r²SCAN, then LAK (215 atoms): 1,818 s on 32 vCPUs (AMD EPYC).", "single points with a core hole in VASP, in PBEsol, then r²SCAN, then LAK, 9 runs (215 atoms): 1,059 to 2,179 s each on 32 vCPUs (AMD EPYC, Intel Xeon)."]}